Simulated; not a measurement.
{"formula": "C10H9ClN2O4", "space_group": "Pc", "property": "orbital make-up of the electronic states", "method": {"name": "r²SCAN+rVV10, with Löwdin's projections of the states", "program": "our DFT code", "known_error": "In our tests on 61 crystals, our DFT code and VASP agreed within 0.05 eV on a centre and 1 point on a share nine times in ten, but another choice of orbitals often changes a share by 10 to 60% of itself, and typically moves a centre by 0.1 eV, or by 0.3 for an early metal's d and 0.7 for a metal's p."}, "notes": ["Our DFT code projects the states on free atoms' orbitals, made orthogonal by Löwdin's method, and our own script averages over energy, so counts and shares are approximate.", "A shell's centre is the mean energy of the middle 80% of its filled states, over all its element's atoms, and its marks are the means around their 10% and 90% points. Its count includes its share of the bonds, so a formally empty shell has one too.", "Energies are from the valence-band top, and states are counted down to −12 eV. A shell may have gaps between its marks, so its centre is a mean and needn't be a level. Weight in a distant band can pull a mark far out, and the centre too.", "The shares of the highest filled and the lowest empty state are means over any states that are degenerate with them. Those within 0.3 eV can differ, since a flatter band nearby can outweigh that state.", "The rest of the states lies in shells that aren't named, such as most elements' outer s, or in no orbital, as between the atoms.", "The remaining notes are on the crystal's structure and ground state.", "In a crystal of molecules, the gap in r²SCAN+rVV10 was typically 35 to 45% narrower than by G₀W₀ in our tests."], "caution": "Some of these results are doubtful; see the notes after them.", "values": {"filled_shells": {"C 2p": {"electrons_per_atom": 2.8, "centre_eV": -4.85, "lower_mark_eV": -9.8, "upper_mark_eV": -1.1}, "H 1s": {"electrons_per_atom": 0.7, "centre_eV": -5.93, "lower_mark_eV": -10.4, "upper_mark_eV": -3.2}, "O 2p": {"electrons_per_atom": 4.7, "centre_eV": -3.08, "lower_mark_eV": -7.8, "upper_mark_eV": -0.7}, "N 2p": {"electrons_per_atom": 3.6, "centre_eV": -4.99, "lower_mark_eV": -10.6, "upper_mark_eV": -0.6}, "Cl 3p": {"electrons_per_atom": 1.4, "centre_eV": -7.63, "lower_mark_eV": -7.8, "upper_mark_eV": -5.8}}, "shares_within_0.3_eV_of_the_valence_band_top_percent": {"C 2p": 87, "O 2p": 6, "N 2p": 6, "the rest": 1}, "shares_within_0.3_eV_of_the_conduction_band_bottom_percent": {"C 2p": 72, "N 2p": 24, "the rest": 3}, "shares_of_the_highest_filled_state_percent": {"C 2p": 89, "N 2p": 7, "O 2p": 3, "the rest": 1}, "shares_of_the_lowest_empty_state_percent": {"C 2p": 72, "N 2p": 24, "the rest": 4}}, "structure": {"cell": {"a": 5.899, "b": 12.714, "c": 6.921, "beta": 101.03}, "sites": [["C", "2a", 0, 0.0286, 0], ["C", "2a", 0.051, 0.388, 0.5083], ["C", "2a", 0.1692, 0.0982, 0.9642], ["C", "2a", 0.2065, 0.4465, 0.4278], ["C", "2a", 0.218, 0.1141, 0.4515], ["C", "2a", 0.2286, 0.2291, 0.4393], ["C", "2a", 0.3764, 0.394, 0.351], ["C", "2a", 0.373, 0.0573, 0.9242], ["C", "2a", 0.3872, 0.2851, 0.356], ["C", "2a", 0.4009, 0.0509, 0.4207], ["H", "2a", 0.141, 0.1822, 0.9688], ["H", "2a", 0.1943, 0.4687, 0.9253], ["H", "2a", 0.5003, 0.4385, 0.2867], ["H", "2a", 0.5074, 0.1092, 0.8939], ["H", "2a", 0.5162, 0.2444, 0.2926], ["H", "2a", 0.5609, 0.0852, 0.3955], ["H", "2a", 0.8419, 0.0585, 0.0377], ["H", "2a", 0.9145, 0.4216, 0.5729], ["H", "2a", 0.9525, 0.2407, 0.575], ["O", "2a", 0.4336, 0.3178, 0.8888], ["O", "2a", 0.7296, 0.2387, 0.7515], ["O", "2a", 0.7697, 0.4151, 0.8648], ["O", "2a", 0.7916, 0.2747, 0.0931], ["N", "2a", 0.0208, 0.0753, 0.4918], ["N", "2a", 0.0672, 0.2831, 0.512], ["Cl", "2a", 0.6808, 0.3121, 0.9003]], "relaxed_in": "r²SCAN+rVV10", "starting_structure": "a measured one from the Crystallography Open Database"}, "ground_state": {"method": "r²SCAN+rVV10", "program": "our DFT code", "energy_above_hull_meV_per_atom": 543, "magnetic_order": "none"}, "notes_on_the_results": {"notes": ["What a shell has below the lowest energy that is counted, as in the 2s bands of N, O and F, is left out, so its count can be short. That limit may run through a band here, so the marks and centres of H 1s and N 2p may depend on it."]}, "run_times": {"this_property": ["Our DFT code, r²SCAN+rVV10 single point with density of states (52 atoms, 60 k-points, 400-point k-mesh for the density of states): 1.9 min on 16 vCPUs (AMD EPYC)."]}}